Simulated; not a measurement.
{"formula": "KBa2USe5", "space_group": "Immm", "property": "electric field gradients and quadrupole couplings", "method": {"name": "r²SCAN+rVV10", "program": "dft", "known_error": "In our tests on 74 crystals, none a known magnet or with a U, 83 quadrupole couplings lay typically 10% from the measured ones, but small ones can be far off, and in four salts with nearly degenerate d orbitals Fe's Mössbauer splittings were mostly 1.6 to 3 times too large."}, "notes": ["The gradients are for atoms at rest. Vzz is the tensor's principal value of largest size. A coupling is the size of eQVzz/h, for the isotope's tabulated quadrupole moment Q (Stone, IAEA, INDC(NDS)-0833, 2021). A site's number counts its element's sites in the structure's order.", "Spin–orbit coupling is left out, which can move the gradients at and beside U. In our tests it moved some heavy elements' by next to nothing, and Bi's in Bi₂Se₃ by over half.", "The gradients are those of the magnetic state, whose order, uneven filling of the orbitals or slight distortion can give a site a gradient or an asymmetry that the structure's symmetry forbids. Where it makes a site's atoms differ, the largest is given. An NQR line leaves out the hyperfine field of that order, which would split it.", "The remaining notes are on the crystal's structure and ground state.", "A partly filled 5f shell has several states in r²SCAN, and a calculation can end in one that is up to 0.1 eV per atom above the lowest, with another gap and another ranking of the magnetic orders.", "The ground state's moments on uranium are the spins alone, without the orbital moments that spin–orbit coupling brings. The real moments on uranium, and their order, may be quite different, or they may vanish.", "r²SCAN puts the filled 5f levels of uranium too high and the empty ones too low, so the real gap may be much wider than r²SCAN's.", "With spin–orbit coupling a gap in r²SCAN+rVV10 is usually too narrow, so it needn't be nearer the real one than the gap without.", "r²SCAN+rVV10 can choose the wrong magnetic order, or give one to a crystal that really has none."], "structure": {"cell": {"a": 5.326, "b": 7.774, "c": 15.433}, "sites": [["K", "2a", 0, 0, 0], ["Ba", "4j", 0.5, 0, 0.2903], ["U", "2c", 0.5, 0.5, 0], ["Se", "2d", 0.5, 0, 0.5], ["Se", "8l", 0, 0.2394, 0.3697]], "relaxed_in": "r²SCAN+rVV10", "starting_structure": "a calculated one from the Alexandria database"}, "values": {"sites": {"K": {"Vzz_1e21_V_per_m2": 0.89, "asymmetry": 0.62, "Vzz_axis": "along c", "isotope": "39K", "quadrupole_coupling_size_MHz": 1.29, "highest_NQR_line_MHz": 0.686}, "Ba": {"Vzz_1e21_V_per_m2": -6.08, "asymmetry": 0.3, "isotope": "137Ba", "quadrupole_coupling_size_MHz": 34.7, "highest_NQR_line_MHz": 17.6}, "U": {"Vzz_1e21_V_per_m2": null}, "Se1": {"Vzz_1e21_V_per_m2": -1.99, "asymmetry": 0.07}, "Se2": {"Vzz_1e21_V_per_m2": 4.8, "asymmetry": 0.36}}}, "ground_state": {"method": "r²SCAN+rVV10", "program": "dft", "energy_above_hull_meV_per_atom": 61, "magnetic_order": "antiferromagnetic"}, "notes_on_the_results": {"notes": ["In 10²¹ V/m², Vzz comes out as −13.2 (asymmetry 0.27) at U. That isn't given as a value, since the f shell may be partly filled, and this calculation can't be relied on for which of its orbitals are filled."]}, "run_times": {"this_property": ["r²SCAN+rVV10 single point with electric field gradients (18 atoms, 64 k-points, spin-polarised): 59 s on 16 vCPUs (Intel Xeon)."]}}